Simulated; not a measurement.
{"formula": "BaGa2Si2", "space_group": "Cmcm", "property": "relaxed structure and formation energy", "method": {"name": "r²SCAN", "program": "dft", "known_error": "On alloys and other crystals with few anions or none in our tests, it missed measured formation enthalpies by 0.05 eV per atom and volumes by 1.5% on average. Its competing phases and elements may have used any of our builds. Put on one zero, their energies agreed within 0.13 meV per atom in nine of ten, but about one magnetic run in fifty ended in another state."}, "notes": ["A learned potential took the relaxation's first steps, and DFT finished it. No distortion of lower symmetry was looked for, except any that an order of spins or orbitals brings, so the crystal may be unstable against one.", "The hull is built from a list of measured and predicted phases of these elements, in the same method. Most of those were relaxed by a learned potential and then loosely by DFT, which in a few left the potential's cell as it was.", "The states at the Fermi level are averaged over about 0.1 eV.", "The formation energy is relative to bcc Ba, α-Ga and diamond Si."], "values": {"formation_energy_eV_per_atom": -0.382, "energy_above_hull_meV_per_atom": 10, "cohesive_energy_eV_per_atom": 3.79, "band_gap_eV": 0.0, "states_at_fermi_level_per_eV_per_atom": 0.14, "unenhanced_sommerfeld_coefficient_mJ_per_K2_per_mol_of_atoms": 0.34, "density_g_per_cm3": 4.82, "volume_Å3_per_atom": 22.93, "magnetic_order": "none", "dimensions_of_bonding": 3, "is_polar": false, "nearest_neighbours_Å": {"Si–Si": 2.41, "Ga–Si": 2.51, "Ba–Si": 3.3}, "neighbours": {"Ba": "6 Si (2 at 3.30 and 4 at 3.37 Å) and 8 Ga (4 at 3.56 and 4 at 3.73 Å) [2 more Si at 3.97 Å]", "Ga": "3 Si (2 at 2.51 and 1 at 2.55 Å), 1 Ga at 2.58 Å and 4 Ba (2 at 3.56 and 2 at 3.73 Å) [2 more Ga at 3.65 Å]", "Si": "1 Si at 2.41 Å, 3 Ga (2 at 2.51 and 1 at 2.55 Å) and 3 Ba (1 at 3.30 and 2 at 3.37 Å) [1 more Ba at 3.97 Å]"}, "lowest_mixture_of_other_formulas": [{"formula": "BaGaSi", "space_group": "P-6m2", "share_of_atoms": 0.4, "formation_energy_eV_per_atom": -0.555, "structure_is_from": "the Materials Project"}, {"formula": "BaGa4", "space_group": "I4/mmm", "share_of_atoms": 0.333, "formation_energy_eV_per_atom": -0.509, "structure_is_from": "the Materials Project"}, {"formula": "Si", "share_of_atoms": 0.267}], "energy_above_that_mixture_meV_per_atom": 10}, "structure": {"cell": {"a": 4.286, "b": 10.74, "c": 9.963}, "sites": [["Ba", "4c", 0, 0.0855, 0.25], ["Ga", "8f", 0, 0.384, 0.0337], ["Si", "8f", 0, 0.2003, 0.629]], "relaxed_in": "r²SCAN", "before_relaxation": {"source": "a calculated one from the Alexandria database", "space_group": "Cmcm", "cell": {"a": 4.339, "b": 10.807, "c": 10.007}, "sites": [["Ba", "4c", 0, 0.0866, 0.25], ["Ga", "8f", 0, 0.3836, 0.0353], ["Si", "8f", 0, 0.2, 0.629]]}}, "notes_on_the_results": {"notes": ["Another structure of this formula, one built by analogy with a form of BaAl₂Si₂, in space group Pnma, lies 3 meV per atom below the crystal, which counts as a tie, and has nearly the same volume.", "No moments survive from a start with parallel spins.", "Its electrons could fill whole bands, but these overlap the next by at least 0.81 eV."]}, "run_times": {"relaxation_and_ground_state": ["The learned potential PET-MAD, first guess at the structure, which DFT may not use (10 atoms): 12 s on 4 vCPUs (AMD EPYC).", "r²SCAN single point, 4 runs (10 atoms): from 8 s (180 k-points, light settings) to 17 s (432 k-points) on 4 vCPUs (AMD EPYC), summing to 47 s.", "r²SCAN relaxation (10 atoms, 180 k-points, 5 steps): 9 s on 16 vCPUs (AMD EPYC).", "r²SCAN single point with band energies, 2 runs (10 atoms, 192 k-points): 12 s (bands at 168 k-points) and 16 s (bands at 553 k-points) on 16 vCPUs (AMD EPYC).", "r²SCAN single point with band energies, 2 runs (10 atoms, 192 k-points): 11 s (bands at 6 k-points) and 12 s (bands at 20 k-points) on 4 vCPUs (AMD EPYC).", "Together these used 15 vCPU-minutes."]}}